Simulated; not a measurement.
{"material": "amorphous SiO₂/largely crystalline HfO₂ with an oxide layer of U, at 10.9×10¹⁴ cations/cm²", "family": "thinner and thicker dipole layers between amorphous silica and largely crystalline hafnia", "design": {"dopant": "U", "codopant": null, "share": 50, "cations": 12}, "added_cations_1e14_per_cm2": {"U": 10.88}, "method": "Learned potentials made this structure. NEP89 quenched the two films, and PET-MAD relaxed them, and then, with every mass set to 25 u, melted the middle of the stack at 5000 K, held it at 3200 K for 4.5 ps, cooled it to 1400 K in 9 ps and then to 100 K, and relaxed it. r²SCAN at 500 eV (PAW, Γ point, dipole correction) then relaxed it for up to 12 steps, towards 0.12 eV/Å. Atoms tagged 0 stayed where the potentials put them, and those tagged 2 moved as one body. The undoped stacks' and crystalline oxides' values were calculated beforehand in the DFT code, with the same PAW files. A threshold shift is the vacuum step of a blank, which is the same stack with a layer of HfO₂, less this stack's. The blank's layer has as many cations as this one. What HSE06 adds to the blank is taken from a blank with eight. No cell was tested for whether bonds still join the silica to the hafnia.", "check_against_measurements": "At this dose the method failed its check. With La, Al and Y, mean shifts from the blank were 0.37 V off, where predicting no shift gives 0.29, though the three came out in the measured order. From the stack with no layer, which wasn't the check's zero, they were 0.20 V off. The measured values were interpolated or scaled from other doses, and the other elements and quantities are unchecked at this one. No measured shift was compared for U.", "limits": "There is no silicon channel, gate metal or fixed charge, and the layer was put at the interface by hand. The potentials have no explicit long-range electrostatics. PET-MAD's energies favour large dipoles more than r²SCAN's do, so it probably exaggerates differences between layers. The slab's free faces can set its gap. The melt's height is fixed by an assumed volume for each oxide, which the added thickness mostly repeats.", "note": "This is one small glass. Its step scatters from glass to glass by 0.6 to 1.2 V, depending on the layer, so only the mean of many is a prediction. A state's shares are as the DFT code divides it among the atoms, and another division would give other shares.", "zero_of_the_shifts": "The blank only adds HfO₂ to HfO₂, which should shift nothing, yet its vacuum step lies 0.41 ± 0.05 V from that of the stack with no layer, for an unknown cause. So the zero of these shifts is unsure by about that much, and those from the blank were mostly more negative than the measured ones. This layer's mean shift is negative from the blank and positive from the stack with no layer, so the calculation doesn't show which way it moves a threshold.", "threshold_shift_of_all_cells_V": {"mean": -0.301, "standard_error": 0.068, "cells": 117, "mean_from_the_stack_with_no_layer": 0.096}, "r2SCAN": {"vacuum_step_hafnia_less_silica_eV": -0.825, "slab_gap_eV": 1.052, "highest_filled_state_shares": {"Si": 0.0, "O": 0.95, "Hf": 0.05, "U": 0.0}, "lowest_empty_state_shares": {"Si": 0.0, "O": 0.1, "Hf": 0.0, "U": 0.9}, "threshold_shift_V": -0.899, "largest_force_left_eV_per_angstrom": 1.143, "dopants": {"U": {"effective_coordination_number": 4.02, "oxygen_bond_angstrom": 1.976, "share_of_its_oxygens_on_Si": 0.05, "share_of_its_oxygens_on_Hf": 0.4}}, "Si_O_Si_bridges": 46, "oxygens_on_one_Si": 4, "O_O_bonds": 0}, "structure_from_the_learned_potentials": {"cell_angstrom": [10.5, 10.5, 33.0], "elements": "Si Si O O Si O O Si O Si Si Si O O O O Si Si O O O O Si O O O O O Si O Si O O O O O Si O Si O Si O O O O O O O O O Si O Si Si Si Si O Si O O O O O Si Si O O O O O O Si O O O O O O Hf O O O O O Hf O O Hf O Hf O O Hf O O O Hf Hf O Hf Hf O O Hf O O O O Hf Hf O Hf Hf Hf O O O O Hf O O O O O O O Hf O Hf Hf O O Hf O O O O Hf Hf Hf O Hf O O U O O U U U U O O O U O O O O O O U O U U O O O O O O O U O O O O O O O O O O O O U U O O O O O", "tags": "100111101110010111010010101001011010100111000111111010001110000100111010112212212112222221111121121222211212222121211112221111112122212121211122111111111111111111111111111111111111111111111111", "positions_angstrom": [[9.758, 8.014, 13.862], [10.06, 7.42, 6.456], [2.42, 7.739, 7.595], [3.548, 7.92, 9.888], [3.338, 3.767, 11.783], [0.623, 3.551, 9.582], [5.841, 1.714, 14.478], [6.4, 3.985, 7.003], [6.915, 9.618, 11.904], [3.005, 0.804, 11.99], [8.996, 1.744, 11.558], [7.18, 6.887, 6.15], [9.618, 8.591, 7.508], [4.367, 10.448, 12.184], [2.889, 2.609, 8.519], [2.503, 1.076, 10.478], [0.386, 4.055, 11.112], [7.422, 8.738, 10.62], [6.654, 5.325, 6.06], [9.889, 5.339, 11.252], [2.307, 5.9, 5.799], [6.117, 7.909, 5.419], [5.911, 4.688, 11.346], [0.992, 3.598, 6.993], [3.818, 3.987, 10.247], [8.722, 7.001, 5.59], [0.892, 9.559, 10.225], [6.251, 1.048, 8.567], [8.091, 9.01, 7.873], [4.382, 7.09, 17.434], [3.432, 8.661, 8.445], [3.276, 2.315, 12.504], [0.825, 3.809, 17.472], [0.709, 1.144, 8.44], [7.317, 5.128, 12.032], [4.889, 4.062, 7.572], [8.624, 6.108, 11.93], [2.571, 5.163, 8.273], [4.986, 8.916, 6.044], [1.749, 10.472, 12.585], [1.659, 0.216, 9.395], [0.096, 8.454, 12.53], [0.806, 8.001, 5.552], [0.138, 6.085, 7.217], [6.625, 2.439, 6.422], [8.194, 5.774, 19.217], [8.399, 2.035, 10.029], [6.139, 4.834, 17.191], [10.148, 2.835, 11.886], [8.246, 7.419, 11.048], [4.904, 7.448, 10.622], [2.778, 10.134, 8.438], [0.486, 9.82, 11.787], [1.266, 2.675, 8.328], [3.678, 4.028, 8.639], [6.469, 0.862, 6.942], [5.39, 5.929, 10.43], [5.449, 9.328, 12.65], [5.39, 5.55, 22.475], [7.447, 4.266, 8.202], [7.717, 10.283, 6.886], [4.834, 8.659, 7.651], [3.55, 8.438, 5.358], [7.083, 2.613, 9.289], [1.484, 5.181, 7.047], [7.299, 7.582, 7.636], [6.222, 3.34, 10.447], [8.168, 9.5, 9.42], [7.826, 1.755, 12.663], [5.354, 0.035, 6.017], [4.7, 4.45, 12.471], [2.321, 7.546, 5.98], [10.282, 7.262, 19.987], [2.523, 4.596, 23.873], [3.622, 4.27, 27.591], [6.067, 7.764, 27.639], [10.168, 9.395, 21.939], [6.387, 6.012, 25.827], [7.504, 0.765, 26.107], [3.699, 3.857, 16.24], [3.666, 6.009, 25.63], [9.542, 9.084, 17.372], [8.528, 1.245, 21.45], [8.92, 9.512, 25.63], [7.504, 4.264, 26.113], [8.874, 7.765, 27.588], [3.62, 0.765, 27.582], [2.255, 7.762, 26.108], [6.062, 0.76, 27.632], [6.236, 7.564, 22.435], [2.226, 9.462, 21.843], [9.338, 1.285, 15.046], [8.859, 9.303, 23.504], [5.896, 9.388, 14.182], [8.868, 0.767, 27.583], [8.964, 3.406, 18.496], [6.556, 0.748, 22.284], [10.168, 6.012, 27.216], [6.114, 7.377, 20.129], [2.255, 4.264, 26.113], [4.92, 9.51, 27.21], [6.386, 2.515, 25.824], [1.14, 9.513, 25.829], [4.223, 2.671, 20.208], [7.737, 4.479, 23.977], [6.066, 4.26, 27.642], [5.038, 7.718, 24.109], [8.914, 2.518, 25.63], [4.917, 6.011, 27.218], [2.252, 0.764, 26.111], [3.665, 2.52, 25.632], [9.158, 5.936, 23.566], [7.507, 7.762, 26.112], [1.865, 1.049, 21.92], [1.136, 6.012, 25.821], [8.135, 0.719, 23.935], [5.541, 6.751, 15.075], [6.25, 3.654, 20.059], [8.929, 2.692, 23.397], [8.872, 4.27, 27.588], [3.668, 9.51, 25.626], [1.135, 2.513, 25.821], [0.854, 4.131, 20.307], [1.186, 0.2, 15.033], [10.225, 7.754, 23.749], [8.311, 9.426, 19.679], [1.185, 4.112, 22.485], [7.901, 6.376, 21.879], [10.167, 9.512, 27.218], [3.727, 6.209, 23.465], [0.817, 7.76, 27.638], [0.811, 0.764, 27.64], [4.917, 2.513, 27.217], [7.716, 7.671, 24.027], [0.815, 4.26, 27.638], [0.182, 5.946, 22.157], [3.624, 7.763, 27.581], [3.728, 9.364, 23.499], [10.166, 2.513, 27.215], [1.525, 7.011, 16.639], [6.805, 2.672, 22.755], [7.009, 4.417, 21.817], [6.391, 9.511, 25.819], [8.914, 6.015, 25.63], [4.528, 5.356, 15.759], [2.962, 1.032, 19.947], [7.028, 10.377, 16.289], [0.06, 9.916, 16.145], [3.847, 6.847, 19.696], [0.984, 7.831, 21.96], [6.769, 3.197, 18.064], [8.903, 9.289, 14.409], [4.744, 2.246, 18.285], [5.32, 1.279, 20.903], [7.359, 0.702, 14.476], [6.028, 8.344, 9.932], [2.07, 1.111, 17.34], [5.024, 9.819, 18.465], [2.719, 6.232, 15.305], [0.283, 7.763, 15.113], [2.518, 6.294, 21.626], [9.932, 2.872, 16.329], [9.701, 0.292, 11.669], [9.218, 1.182, 19.608], [5.689, 8.668, 16.511], [7.432, 1.335, 18.885], [1.829, 4.389, 11.839], [0.462, 0.919, 20.215], [8.936, 3.914, 21.726], [5.225, 0.08, 23.49], [4.346, 8.041, 21.854], [1.785, 8.88, 17.118], [8.148, 7.593, 19.549], [7.584, 2.686, 16.349], [7.112, 7.812, 17.322], [2.358, 7.731, 23.899], [9.895, 4.19, 15.104], [4.159, 9.684, 16.106], [4.875, 7.863, 12.2], [3.029, 8.47, 19.528], [8.964, 6.666, 13.424], [7.324, 9.289, 22.124], [10.184, 6.203, 17.384], [0.382, 2.173, 22.671], [2.438, 0.532, 23.795], [0.104, 5.185, 18.948], [3.422, 0.185, 18.058], [9.997, 1.245, 17.54], [10.289, 4.236, 23.97], [4.139, 5.002, 19.784], [2.793, 2.856, 21.727], [1.991, 6.168, 18.468]]}, "structure_after_r2SCAN": {"cell_angstrom": [10.5, 10.5, 33.0], "elements": "Si Si O O Si O O Si O Si Si Si O O O O Si Si O O O O Si O O O O O Si O Si O O O O O Si O Si O Si O O O O O O O O O Si O Si Si Si Si O Si O O O O O Si Si O O O O O O Si O O O O O O Hf O O O O O Hf O O Hf O Hf O O Hf O O O Hf Hf O Hf Hf O O Hf O O O O Hf Hf O Hf Hf Hf O O O O Hf O O O O O O O Hf O Hf Hf O O Hf O O O O Hf Hf Hf O Hf O O U O O U U U U O O O U O O O O O O U O U U O O O O O O O U O O O O O O O O O O O O U U O O O O O", "tags": "100111101110010111010010101001011010100111000111111010001110000100111010112212212112222221111121121222211212222121211112221111112122212121211122111111111111111111111111111111111111111111111111", "positions_angstrom": [[9.698, 8.053, 13.88], [10.06, 7.42, 6.456], [2.42, 7.739, 7.595], [3.539, 7.919, 9.887], [3.345, 3.778, 11.777], [0.634, 3.567, 9.58], [5.675, 1.571, 14.198], [6.4, 3.985, 7.003], [6.892, 9.622, 11.922], [2.986, 0.815, 11.983], [8.961, 1.808, 11.541], [7.18, 6.887, 6.15], [9.618, 8.591, 7.508], [4.314, 10.406, 12.159], [2.889, 2.609, 8.519], [2.506, 1.083, 10.466], [0.394, 4.08, 11.103], [7.405, 8.756, 10.619], [6.654, 5.325, 6.06], [9.9, 5.371, 11.252], [2.307, 5.9, 5.799], [6.117, 7.909, 5.419], [5.912, 4.698, 11.33], [0.992, 3.598, 6.993], [3.821, 3.996, 10.244], [8.722, 7.001, 5.59], [0.856, 9.603, 10.257], [6.251, 1.048, 8.567], [8.091, 9.01, 7.873], [4.257, 6.962, 17.42], [3.432, 8.661, 8.445], [3.291, 2.322, 12.488], [0.434, 3.911, 17.518], [0.709, 1.144, 8.44], [7.318, 5.147, 12.011], [4.889, 4.062, 7.572], [8.618, 6.135, 11.911], [2.571, 5.163, 8.273], [4.986, 8.916, 6.044], [1.695, 10.554, 12.593], [1.655, 0.216, 9.397], [0.042, 8.53, 12.568], [0.806, 8.001, 5.552], [0.138, 6.085, 7.217], [6.625, 2.439, 6.422], [8.045, 5.71, 19.252], [8.415, 2.074, 9.992], [6.167, 4.905, 17.309], [10.142, 2.868, 11.874], [8.242, 7.436, 11.018], [4.894, 7.45, 10.623], [2.778, 10.134, 8.438], [0.433, 9.888, 11.811], [1.266, 2.675, 8.328], [3.678, 4.028, 8.639], [6.469, 0.862, 6.942], [5.389, 5.938, 10.41], [5.413, 9.317, 12.651], [5.072, 5.696, 22.358], [7.447, 4.266, 8.202], [7.717, 10.283, 6.886], [4.834, 8.659, 7.651], [3.55, 8.438, 5.358], [7.087, 2.641, 9.266], [1.484, 5.181, 7.047], [7.299, 7.582, 7.636], [6.22, 3.357, 10.427], [8.151, 9.515, 9.417], [7.751, 1.899, 12.594], [5.354, 0.035, 6.017], [4.706, 4.464, 12.462], [2.321, 7.546, 5.98], [9.98, 7.265, 20.054], [2.174, 4.59, 23.831], [3.269, 4.323, 27.616], [5.715, 7.817, 27.664], [10.118, 9.734, 22.196], [6.034, 6.066, 25.852], [7.151, 0.818, 26.132], [4.038, 3.79, 16.354], [3.314, 6.062, 25.656], [9.492, 9.311, 17.581], [8.042, 1.309, 21.151], [8.568, 9.565, 25.655], [7.152, 4.317, 26.138], [8.522, 7.818, 27.613], [3.268, 0.818, 27.607], [1.903, 7.815, 26.134], [5.71, 0.813, 27.657], [5.96, 7.704, 22.48], [2.005, 9.36, 21.773], [9.185, 1.372, 14.927], [8.607, 9.424, 23.563], [5.847, 9.39, 14.192], [8.516, 0.82, 27.608], [8.418, 3.268, 18.436], [6.206, 0.762, 22.32], [9.816, 6.065, 27.241], [5.816, 7.224, 20.079], [1.903, 4.317, 26.138], [4.568, 9.563, 27.236], [6.033, 2.568, 25.85], [0.788, 9.566, 25.854], [3.69, 2.584, 20.276], [7.343, 4.59, 23.964], [5.714, 4.312, 27.668], [4.669, 7.723, 24.05], [8.562, 2.571, 25.656], [4.565, 6.064, 27.244], [1.9, 0.817, 26.136], [3.313, 2.573, 25.657], [8.843, 5.971, 23.574], [7.154, 7.815, 26.138], [1.265, 0.872, 21.923], [0.784, 6.065, 25.847], [7.812, 0.81, 23.908], [5.441, 6.893, 15.1], [5.932, 3.64, 19.967], [8.535, 2.776, 23.488], [8.52, 4.323, 27.614], [3.316, 9.563, 25.651], [0.783, 2.566, 25.846], [0.644, 4.256, 20.362], [1.062, 0.181, 15.02], [9.914, 7.8, 23.73], [7.92, 9.374, 19.721], [0.765, 4.0, 22.53], [7.644, 6.486, 21.837], [9.815, 9.565, 27.243], [3.437, 6.145, 23.552], [0.465, 7.813, 27.664], [0.459, 0.817, 27.665], [4.565, 2.566, 27.243], [7.417, 7.739, 24.046], [0.463, 4.313, 27.664], [0.065, 5.999, 22.271], [3.272, 7.816, 27.606], [3.526, 9.522, 23.521], [9.814, 2.566, 27.241], [1.381, 6.96, 16.591], [6.555, 2.736, 22.665], [6.726, 4.488, 21.736], [6.039, 9.564, 25.844], [8.562, 6.068, 25.655], [4.57, 5.418, 15.816], [2.544, 0.862, 20.021], [6.919, 10.41, 16.248], [-0.028, 10.004, 16.217], [3.657, 6.708, 19.641], [0.771, 7.866, 22.089], [6.235, 3.07, 17.988], [8.857, 9.298, 14.491], [4.247, 2.05, 18.355], [4.903, 1.382, 21.032], [7.29, 0.801, 14.382], [6.008, 8.365, 9.94], [1.659, 0.814, 17.521], [4.875, 9.758, 18.453], [2.622, 5.986, 15.426], [0.211, 7.753, 15.13], [2.54, 6.603, 21.619], [9.402, 3.029, 16.352], [9.626, 0.338, 11.704], [8.733, 1.037, 19.383], [5.615, 8.796, 16.49], [6.886, 1.211, 18.641], [1.835, 4.397, 11.841], [-0.041, 1.005, 20.078], [8.679, 4.084, 21.811], [4.956, 0.294, 23.675], [4.552, 8.945, 21.808], [1.715, 8.8, 17.102], [7.858, 7.532, 19.565], [7.197, 2.642, 16.17], [7.009, 7.88, 17.344], [2.089, 7.758, 23.89], [9.362, 4.435, 15.267], [4.025, 9.747, 16.119], [4.875, 7.841, 12.207], [2.939, 8.398, 19.481], [8.928, 6.705, 13.405], [7.17, 9.389, 22.166], [10.001, 6.35, 17.44], [-0.119, 2.128, 22.726], [2.04, 0.506, 23.735], [-0.108, 5.284, 18.979], [3.159, -0.005, 18.163], [9.678, 1.382, 17.4], [9.932, 4.279, 24.051], [3.727, 4.815, 19.772], [2.258, 2.716, 21.746], [1.803, 6.177, 18.482]]}, "run_times": ["melt and quench of 2 cells with the learned potential PET-MAD, 64 runs (192 atoms): 3,184 to 7,906 s each on 4 vCPUs (AMD EPYC, Intel Xeon).", "r²SCAN relaxation, 128 runs (192 atoms): 1,016 to 10,690 s each on 16 vCPUs (AMD EPYC, Intel Xeon).", "HSE06 single point, 4 runs (192 atoms): 844 to 1,442 s each on 16 vCPUs (AMD EPYC)."]}